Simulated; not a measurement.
{"formula": "In6MoO12", "space_group": "R-3", "property": "infrared spectrum", "method": {"name": "r²SCAN, from the harmonic vibrations at Γ and the Born charges", "program": "dft", "known_error": "In our tests of r²SCAN on 200 measured infrared and Raman lines of 41 crystals, half of the frequencies were within 1.6% and nine in ten within 7%, soft ones worst, but no intensity was compared with a measurement."}, "notes": ["By symmetry, the optical modes are 9Ag + 9Eg, seen in Raman spectra alone; and 9Au + 9Eu, seen in infrared spectra alone.", "Only a few kinds of bond are examined in naming a mode's motion, so it may also stretch others.", "The lines are at their harmonic, transverse frequencies. Stability away from Γ wasn't calculated. Intensities are areas, averaged over directions and for a mole of the formula as it's written. A relative one has the largest as 100, and is null where symmetry forbids the line. Brackets give the direction of the field that is absorbed. Only the main shares of the kinetic energy are given.", "The remaining notes are on the crystal's structure and ground state.", "The gap in r²SCAN is typically 20 to 30% too narrow, by our tests."], "structure": {"cell": {"a": 9.508, "c": 8.951}, "sites": [["In", "18f", 0.0336, 0.2497, 0.6445], ["Mo", "3a", 0, 0, 0], ["O", "18f", 0.0172, 0.1768, 0.8814], ["O", "18f", 0.0195, 0.2187, 0.3946]], "relaxed_in": "r²SCAN", "starting_structure": "a calculated one from the Alexandria database"}, "values": {"infrared_active_lines": 18, "strongest_line_cm-1": 288, "its_intensity_km_per_mol": 4952, "total_intensity_km_per_mol": 21068, "highest_polar_longitudinal_frequency_cm-1": 695, "lines": [{"frequency_cm-1": 68, "symmetry": "Eu (⊥ c)", "relative_intensity": 67, "raman_active": false, "kinetic_energy": "In 62%, O 31%"}, {"frequency_cm-1": 96, "symmetry": "Eg", "relative_intensity": null, "raman_active": true, "kinetic_energy": "In 92%"}, {"frequency_cm-1": 97, "symmetry": "Au (∥ c)", "relative_intensity": 0, "raman_active": false, "kinetic_energy": "In 91%"}, {"frequency_cm-1": 121, "symmetry": "Ag", "relative_intensity": null, "raman_active": true, "kinetic_energy": "In 73%, O 27%"}, {"frequency_cm-1": 129, "symmetry": "Ag", "relative_intensity": null, "raman_active": true, "kinetic_energy": "In 98%"}, {"frequency_cm-1": 133, "symmetry": "Eg", "relative_intensity": null, "raman_active": true, "kinetic_energy": "In 86%"}, {"frequency_cm-1": 137, "symmetry": "Eu (⊥ c)", "relative_intensity": 32, "raman_active": false, "kinetic_energy": "In 47%, O 40%"}, {"frequency_cm-1": 178, "symmetry": "Eu (⊥ c)", "relative_intensity": 2, "raman_active": false, "kinetic_energy": "In 68%, O 21%"}, {"frequency_cm-1": 181, "symmetry": "Ag", "relative_intensity": null, "raman_active": true, "kinetic_energy": "In 88%"}, {"frequency_cm-1": 187, "symmetry": "Au (∥ c)", "relative_intensity": 1, "raman_active": false, "kinetic_energy": "O 54%, In 46%"}, {"frequency_cm-1": 201, "symmetry": "Eg", "relative_intensity": null, "raman_active": true, "kinetic_energy": "O 55%, In 45%"}, {"frequency_cm-1": 207, "symmetry": "Au (∥ c)", "relative_intensity": 0, "raman_active": false, "kinetic_energy": "Mo 71%, In 17%"}, {"frequency_cm-1": 227, "symmetry": "Ag", "relative_intensity": null, "raman_active": true, "kinetic_energy": "O 67%, In 33%"}, {"frequency_cm-1": 230, "symmetry": "Au (∥ c)", "relative_intensity": 4, "raman_active": false, "kinetic_energy": "O 52%, In 48%"}, {"frequency_cm-1": 256, "symmetry": "Eu (⊥ c)", "relative_intensity": 2, "raman_active": false, "kinetic_energy": "O 74%, Mo 18%"}, {"frequency_cm-1": 265, "symmetry": "Eg", "relative_intensity": null, "raman_active": true, "kinetic_energy": "In 62%, O 38%"}, {"frequency_cm-1": 288, "symmetry": "Au (∥ c)", "relative_intensity": 100, "raman_active": false, "kinetic_energy": "O 82%"}, {"frequency_cm-1": 310, "symmetry": "Eu (⊥ c)", "relative_intensity": 63, "raman_active": false, "kinetic_energy": "O 48%, In 27%, Mo 25%"}, {"frequency_cm-1": 338, "symmetry": "Eg", "relative_intensity": null, "raman_active": true, "kinetic_energy": "O 97%"}, {"frequency_cm-1": 341, "symmetry": "Ag", "relative_intensity": null, "raman_active": true, "kinetic_energy": "O 100%"}, {"frequency_cm-1": 357, "symmetry": "Eu (⊥ c)", "relative_intensity": 15, "raman_active": false, "kinetic_energy": "O 82%"}, {"frequency_cm-1": 372, "symmetry": "Au (∥ c)", "relative_intensity": 0, "raman_active": false, "kinetic_energy": "O 88%"}, {"frequency_cm-1": 403, "symmetry": "Au (∥ c)", "relative_intensity": 0, "raman_active": false, "kinetic_energy": "O 92%"}, {"frequency_cm-1": 409, "symmetry": "Eg", "relative_intensity": null, "raman_active": true, "kinetic_energy": "O 93%"}, {"frequency_cm-1": 450, "symmetry": "Eg", "relative_intensity": null, "raman_active": true, "kinetic_energy": "O 96%"}, {"frequency_cm-1": 453, "symmetry": "Ag", "relative_intensity": null, "raman_active": true, "kinetic_energy": "O 99%"}, {"frequency_cm-1": 488, "symmetry": "Ag", "relative_intensity": null, "raman_active": true, "kinetic_energy": "O 100%"}, {"frequency_cm-1": 490, "symmetry": "Eu (⊥ c)", "relative_intensity": 66, "raman_active": false, "kinetic_energy": "O 93%"}, {"frequency_cm-1": 504, "symmetry": "Au (∥ c)", "relative_intensity": 15, "raman_active": false, "kinetic_energy": "O 95%"}, {"frequency_cm-1": 551, "symmetry": "Eg", "relative_intensity": null, "raman_active": true, "kinetic_energy": "O 99%", "motion": "stretches Mo–O"}, {"frequency_cm-1": 568, "symmetry": "Eu (⊥ c)", "relative_intensity": 40, "raman_active": false, "kinetic_energy": "O 96%"}, {"frequency_cm-1": 588, "symmetry": "Eu (⊥ c)", "relative_intensity": 6, "raman_active": false, "kinetic_energy": "O 95%"}, {"frequency_cm-1": 622, "symmetry": "Au (∥ c)", "relative_intensity": 10, "raman_active": false, "kinetic_energy": "O 97%"}, {"frequency_cm-1": 625, "symmetry": "Ag", "relative_intensity": null, "raman_active": true, "kinetic_energy": "O 94%"}, {"frequency_cm-1": 670, "symmetry": "Eg", "relative_intensity": null, "raman_active": true, "kinetic_energy": "O 98%"}, {"frequency_cm-1": 783, "symmetry": "Ag", "relative_intensity": null, "raman_active": true, "kinetic_energy": "O 100%", "motion": "stretches Mo–O"}]}, "ground_state": {"method": "r²SCAN", "program": "dft", "energy_above_hull_meV_per_atom": 32, "magnetic_order": "none"}, "notes_on_the_results": {"notes": ["The Born charges, as means over directions and each element's atoms, are 3.61 for In, 8.61 for Mo and −2.52 for O. A line's dipole needn't follow from the mean Born charges, since their principal values run from −4.96 to −1.54 for O."]}, "run_times": {"this_property": ["r²SCAN DFPT Γ-point phonons, permittivity and Born charges with their ground state (19 atoms, 81 k-points, further k-points of its own for the field's response): 62 s on 16 vCPUs (AMD EPYC).", "r²SCAN DFPT Γ-point phonons with their ground state (19 atoms, 275 k-points): 84 s on 16 vCPUs (AMD EPYC).", "Together these used 39 vCPU-minutes."]}}